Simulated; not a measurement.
{"formula": "Bi3B5O12", "space_group": "Pnma", "property": "point defect", "of": {"defect": "Ce on Bi's site", "site": ["Bi", "8d", 0.0136, 0.5149, 0.5968]}, "method": {"name": "HSE06 supercell at one k-point, with the atoms held where r²SCAN+rVV10 left them after a search in PBEsol, and corrected for its size", "program": "VASP 6.6.1, with our DFT code for the band gap and the permittivities, and pydefect 0.10.1 for the correction", "known_error": "Levels of a 4f shell weren't checked against measurement, but in r²SCAN Eu's lay 1.1 and 2.9 eV nearer the valence band, in two crystals, than an empirical model of spectra puts them."}, "notes": ["Charges from +1 to −1 were calculated, in a supercell of 160 atoms whose images lie 10.1 Å apart. There, at one mean-value k-point, away from Γ, VASP relaxed 13 defect structures with PBEsol, and then, with r²SCAN+rVV10, the best at each charge that the defect held. A relaxation stops, often at its first step in the second functional, once it is predicted to gain under 4 meV more in the first or 8 meV in the second, and that gain is counted. One that runs out of steps may have up to 50 meV left. The size correction (after Kumagai and Oba) uses a static permittivity of 9.3 to 16.3 by axis. Of two sites it is on the one that is lowest at a charge of +1, by 0.20 eV in PBEsol. Its other charges were started only there, and on another site its levels may differ.", "Where Ce has a partly filled d or f shell, its levels are less sure, since its structures and spins come from semilocal functionals, and a hybrid too can misplace such a shell. Spin–orbit coupling is left out, though it is strong in the f shell of Ce.", "Each charge's spin was chosen at a k-point that splits degenerate levels, and in PBEsol unless another came close there, so a higher one may be the true one. Only the nearest neighbours are listed, so longer bonds may be left out.", "The remaining notes are on the crystal's structure and ground state.", "Without spin–orbit coupling, a wide gap in r²SCAN+rVV10 of an oxide of Bi is typically within about 10% of the measured edge of absorption.", "With spin–orbit coupling a gap in r²SCAN+rVV10 is usually too narrow, so it needn't be nearer the real one than the gap without."], "caution": "Some of these results are doubtful; see the notes after them.", "structure": {"cell": {"a": 6.524, "b": 7.714, "c": 18.446}, "sites": [["Bi", "4c", 0.0374, 0.25, 0.1857], ["Bi", "8d", 0.0136, 0.5149, 0.5968], ["B", "4c", 0.2043, 0.25, 0.9888], ["B", "4c", 0.3315, 0.25, 0.4812], ["B", "4c", 0.4352, 0.25, 0.6109], ["B", "8d", 0.1285, 0.5954, 0.2313], ["O", "4c", 0.0291, 0.25, 0.0405], ["O", "4c", 0.1378, 0.25, 0.9141], ["O", "4c", 0.1849, 0.25, 0.4265], ["O", "4c", 0.276, 0.25, 0.5532], ["O", "4c", 0.3399, 0.25, 0.1476], ["O", "4c", 0.3789, 0.25, 0.7692], ["O", "8d", 0.1126, 0.5932, 0.1569], ["O", "8d", 0.1488, 0.057, 0.2666], ["O", "8d", 0.1739, 0.5914, 0.5011]], "relaxed_in": "r²SCAN+rVV10", "starting_structure": "a calculated one from the Materials Project"}, "values": {"host_band_gap_eV": 4.7, "stable_charges": [1, 0, -1], "transition_levels": [{"charges": "+1/0", "above_valence_band_eV": 1.53, "below_conduction_band_eV": 3.16}, {"charges": "0/-1", "above_valence_band_eV": 4.33, "below_conduction_band_eV": 0.37}]}, "ground_state": {"method": "r²SCAN+rVV10", "program": "our DFT code", "energy_above_hull_meV_per_atom": 16, "magnetic_order": "none"}, "notes_on_the_results": {"notes": ["VASP then ran HSE06 on three of the defect's structures and on the perfect cell, with the atoms held. Those are the states that were stable in r²SCAN or might become so, with any other spin that lay lowest in PBEsol but that neither of the two could hold, and the hybrid hasn't tested any other charge. The valence-band top is the perfect cell's highest level, moved by r²SCAN's step from its k-point to the true top, and the gap of 4.7 eV is HSE06's by our DFT code. These values leave out spin–orbit coupling, which narrows the ground state's gap by 0.42 eV.", "As the Fermi level rises through the gap, the defect's charge goes from +1 to 0, then −1. (+1/0) lies 1.53 eV above the valence-band top and 3.16 eV below the conduction-band bottom. (0/−1) lies 4.33 eV above the valence-band top and 0.37 eV below the conduction-band bottom.", "Counting from the valence-band top, the study from r²SCAN+rVV10's energies, in the same gap, has (+1/0) at 2.08 eV; (0/−1) at 4.20 eV.", "At a charge of +1, it has 5 O at 2.12 to 2.55 Å, where Bi had 4 O at 2.13 to 2.33 Å. At a charge of 0, with one unpaired electron and 98% of the atoms' spin on one Ce, it has 7 O at 2.29 to 2.71 Å, where Bi had 7 O at 2.13 to 2.81 Å. At a charge of −1, with two unpaired electrons and 90% of the atoms' spin on one Ce and one Bi, it has 7 O at 2.33 to 2.75 Å, where Bi had 6 O at 2.13 to 2.81 Å.", "At a charge of +1, HSE06 leaves a force of 1.0 eV/Å, net of any in the perfect cell, on an atom, so that state might gain up to some tenths of an eV by relaxing.", "In the study in r²SCAN, the last electron at a charge of −1 is bound hardly more deeply, if at all, than one that traps itself in the perfect crystal, which gains 0.66 eV with its self-interaction avoided. So it may belong or pass to the host, and that charge may not be stable. In such a compound of Bi, HSE06's gap may be too wide as well as too narrow, and the levels' depths err with it.", "The remaining notes are on the crystal's structure and ground state.", "The ground state's band edges weren't searched for again with spin–orbit coupling, so its gap with that may be too wide."]}, "run_times": {"this_property": ["Our DFT code, r²SCAN single point, 2 runs (80 atoms): 17 s (12 k-points) and 36 s (48 k-points) on 16 vCPUs (AMD EPYC).", "Our DFT code, r²SCAN single point with band energies, 3 runs (80 atoms, 12 k-points): from 23 s (bands at 7 k-points) to 51 s (bands at 22 k-points) on 16 vCPUs, summing to 1.7 min.", "Our DFT code, HSE06 single point with band energies (80 atoms, 9 k-points, bands at 5 k-points): 8.7 min on 32 vCPUs (AMD EPYC).", "Our DFT code, r²SCAN single point with band energies (80 atoms, 30 k-points, bands at 4 k-points): 28 s on 16 vCPUs (Intel Xeon Platinum 8375C).", "Our DFT code, r²SCAN DFPT Γ-point phonons, permittivity and Born charges with their ground state (80 atoms, 12 k-points, further k-points of its own for the field's response): 4.8 min on 16 vCPUs (AMD EPYC).", "pydefect, finite-size charge corrections, 15 runs: 2 to 5 s each on 4 vCPUs, summing to 49 s.", "Its runs, timed or not, include those on the perfect crystal, and the semilocal search for the defect's structures."]}}